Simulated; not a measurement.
{"step": "the O vacancy + H₂ → 2 H on its cations", "site": "a vacancy of O", "place": "0.7 Å into the amorphous Al₂O₃ from interface 1, orthorhombic HfO₂(100) under amorphous Al₂O₃", "stack": "orthorhombic HfO₂(100) on amorphous Al₂O₃", "series": ["the reactions of one O vacancy (at O253, a vacancy of O) in a stack of orthorhombic HfO₂(100) on amorphous Al₂O₃, by the reagent", "the O vacancy + H₂ → 2 H on its cations, at the vacancy that O253 leaves in a stack of orthorhombic HfO₂(100) on amorphous Al₂O₃, and in stacks of the same bonding, by the share of Zr among Hf and Zr"], "model": "The clean cell has 285 atoms and is 11.3 × 11.3 Å in the plane. It repeats 13 Å of orthorhombic HfO₂ and 11 Å of amorphous Al₂O₃, with no vacuum. The periodic stack has 13 Å of orthorhombic HfO₂(100), at its own lattice, and 11 Å of amorphous Al₂O₃, with two abrupt interfaces and no hydrogen. The crystal's longest axis is normal to the interfaces, so it is polarised along them, and not across them. The glass was melted and quenched between the crystal's faces, with springs to keep the crystal whole, on the learned potential NEP89, and then annealed on the learned potential PET-MAD, while a restraint kept the layers from polarising along the normal. This one was chosen from 8 that r²SCAN relaxed, by their energies, gaps, built-in fields and odd coordinations. r²SCAN aged it by keeping whichever of 280 local disturbances lowered it, and relaxed its atoms and its period. It is one model of many possible local structures.", "method": "Plane-wave PAW DFT in our DFT code, with waves that fade out about a cutoff of 510 eV and end at 561, the one k-point (¼, ¼, ¼) and 0.01 eV of Gaussian smearing. A model of springs sketched routes for this step, with its possible partners and the sides from which they meet. PET-MAD and another learned potential followed those, and proposed 3 routes. The meta-GGA r²SCAN took a single point at each one's top, and relaxed the ends of each, with all atoms free in a fixed lattice. It ran a climbing-image nudged elastic band of five inner images on 3 of them, and the one with about the lowest top is given, with a preference for the named bonds and for low ends. The values in the screened hybrid HSE06, the double range-separated hybrid HISS, r²SCAN+rVV10 and the GGA RPBE are single points on r²SCAN's structures. The periodic images of each stage's fitted dipole are removed by this study's own model of layered dielectrics. Every functional's start, top and end were solved with a search for lower electronic states. This is one step at one site of one model, and another mechanism can be lower. The energies have no vibrations, tunnelling or temperature.", "known_errors": "Against 10 measured activation energies of H₂'s reaction with dangling bonds and of the H's loss, with zero-point terms, HSE06 was 0.35 eV off on average (16% of their size). That missed our marks, but beat predicting no change between like cases. The others' mean misses were: HISS 0.36 eV (17%), r²SCAN 0.39 eV (18%). At the Si and Ge of a channel, its barriers counted from H₂ in the gas were on average 0.33 eV too low (21%), and its energies to free an H atom 0.48 eV too high (18%). Some of the measured barriers count from H₂ dissolved in the oxide, which could move that first error by 0.1 eV (6%) either way. Those are all in Si, SiGe, SiC or SiO₂, and no other material's, passivant's or step's energy was checked. In 162 cases drawn at random, a wider search from another seed found a top over 0.1 eV lower in r²SCAN for 11, by up to 1.05 eV (65% of its barrier). In 124 cases, VASP's r²SCAN barrier on the same structures differed by 0.01 eV on average (0.9%). A site alone was relaxed once from the clean stack's structure, with no search for lower forms. ", "notes": ["In r²SCAN an atom over 5 Å away moves by over 0.4 Å between the ends, so the energies may include a change in the stack itself.", "The hybrids' values are single points on r²SCAN's path.", "In HSE06, HISS, r²SCAN, r²SCAN+rVV10 and RPBE the start has two electrons in the stack's own bands, or on atoms further from the site. Its energy then may depend on this thin cell, so no barrier or reaction energy uses it.", "In HSE06, HISS, r²SCAN, r²SCAN+rVV10 and RPBE the top has an electron in the stack's own bands, or on atoms further from the site. Its energy then may depend on this thin cell, so no barrier or reaction energy uses it."], "conventions": "The reaction energy is the end's less the start's. Each is this route's own local minimum, with the reactants or the products side by side, and their lowest form can lie well under it. Atoms keep their numbers in the clean stack, but for added ones and the site's own H, which follow those, and z runs across the layers. Each near atom is given in one periodic image, so a bond may cross the cell's edge. An IAO charge is an atom's charge in our DFT code's intrinsic atomic orbitals.", "bonds_in_r²SCAN": {"broken": ["Hf48–O96", "Al153–O255", "H286–H287"], "formed": ["Hf42–H287", "Hf47–H286", "Hf47–H287"]}, "eV over the neutral site alone and H₂ in the gas": {"end": {"RPBE": -0.4}}, "paths": {"r²SCAN": {"note": "These energies are of the electronic state that the band followed. With the atoms unmoved, the search for lower states lowered the top by 0.35 eV. Only the start, top and end were searched.", "distance_along_it_angstrom": [0.0, 0.82, 1.64, 2.58, 3.4, 4.35, 5.21], "uncorrected_energy_eV": [0.0], "lengths_angstrom": {"Hf42–H287": [4.07, 4.2, 3.47, 2.93, 2.67, 2.14, 2.01], "Hf47–H286": [2.98, 2.44, 2.54, 2.41, 2.18, 1.98, 2.03], "Hf47–H287": [2.57, 3.13, 2.86, 2.51, 2.29, 1.98, 1.96], "Hf48–O96": [2.44, 2.44, 2.45, 2.54, 2.98, 3.17, 3.22], "Al153–O255": [2.17, 2.19, 2.19, 2.21, 2.27, 2.29, 2.55], "Al180–H286": [2.04, 2.0, 2.04, 2.12, 2.06, 1.74, 1.77], "Al200–H287": [2.72, 2.73, 2.48, 2.62, 2.46, 2.26, 2.2], "H286–H287": [0.76, 0.75, 0.75, 0.76, 0.81, 1.67, 1.92]}}}, "hydrogen's_vibrations_in_r²SCAN": {"moving_atoms_with_all_others_held": ["H286", "H287"], "harmonic_modes_per_cm": {"start": [408, 495, 674, 840, 899, 4129], "top": [452, 520, 693, 931, 1038, 3008], "end": [912, 1146, 1252, 1290, 1484, 1554]}, "note": "The top's unstable mode needs atoms that are held here, so it isn't among these, and the top's zero-point term keeps a mode too many.", "zero_point_energy_to_add_eV": {"barrier": {"H": -0.05, "D": -0.035}, "reverse_barrier": {"H": -0.062, "D": -0.044}, "reaction_energy": {"H": 0.012, "D": 0.008}}}, "electrons_in_HSE06": {"gap of orthorhombic HfO₂, eV": 6.03, "start": {"iao_charges": {"H286": 0.12, "H287": -0.01, "Al200": 1.25, "Al180": 1.18, "Hf47": 1.58}}, "top": {"iao_charges": {"H286": -0.03, "H287": -0.01, "Al200": 1.25, "Hf47": 1.39}, "hirshfeld_spins": {"Hf44": -0.33, "Hf40": -0.31, "Hf47": 0.25, "H287": 0.11}}, "end": {"iao_charges": {"H286": -0.23, "H287": -0.24, "Al200": 1.26, "Al180": 1.16, "Hf47": 1.41}, "localised orbitals over the valence edge of orthorhombic HfO₂": [{"eV": 1.1, "spin": "both", "filling": 1.0, "largest_shares": {"H287": 0.32, "H286": 0.14, "O227": 0.09, "O130": 0.09}}]}}, "ends_in_r²SCAN": {"start": [{"atom": "H286", "bonds_angstrom": {"H287": 0.756}}, {"atom": "H287", "bonds_angstrom": {"H286": 0.756}}, {"atom": "Al200", "bonds_angstrom": {"O227": 1.804, "O254": 1.833, "O283": 1.864, "O261": 1.895, "O217": 1.924}}, {"atom": "Al180", "bonds_angstrom": {"O211": 1.763, "O137": 1.773, "O265": 1.776, "O237": 1.955, "O149": 2.023}}, {"atom": "Hf47", "bonds_angstrom": {"O120": 1.985, "O130": 2.038, "O137": 2.049, "O274": 2.091, "O110": 2.172, "O261": 2.192}}], "end": [{"atom": "H286", "bonds_angstrom": {"Al180": 1.772, "Hf47": 2.032}, "bond_angles_degrees": [101.0]}, {"atom": "H287", "bonds_angstrom": {"Hf47": 1.955, "Hf42": 2.007}, "bond_angles_degrees": [117.3]}, {"atom": "Al200", "bonds_angstrom": {"O227": 1.828, "O283": 1.845, "O254": 1.886, "O261": 1.903, "O217": 1.976}}, {"atom": "Al180", "bonds_angstrom": {"O211": 1.764, "H286": 1.772, "O137": 1.803, "O265": 1.83, "O237": 1.872}}, {"atom": "Hf47", "bonds_angstrom": {"H287": 1.955, "H286": 2.032, "O137": 2.063, "O130": 2.079, "O274": 2.108, "O120": 2.177, "O261": 2.22, "O110": 2.288}}]}, "near_atoms_in_r²SCAN_angstrom": {"start": {"H287": [0.34, -1.01, 0.84], "H286": [0.1, -0.31, 0.98], "O149": [-1.73, 0.72, -0.05], "Hf47": [0.79, -1.57, -1.63], "Al180": [-1.65, -1.23, 0.5], "O227": [1.39, 1.82, -0.82], "O130": [-0.27, -0.02, -2.42], "O283": [0.83, 1.43, 1.67], "Al200": [2.21, 0.93, 0.52], "O261": [2.33, -0.78, -0.28], "O211": [-1.85, -0.56, 2.13], "O137": [-1.13, -1.96, -1.03], "Hf42": [-0.43, 1.96, -1.83], "Al157": [-0.6, 2.53, 1.26], "Al161": [-2.83, 0.94, 1.61], "O274": [1.18, -3.18, -0.36], "O265": [-3.34, -0.04], "O237": [-2.95, 1.31], "Al192": [0.54, -3.39], "Al172": [2.98, -1.64], "O228": [1.69, -2.38, 2.22], "O217": [3.08, 0.03, 1.98], "Al179": [-1.01, -0.91, 3.64], "O110": [2.24, -0.83, -3.07], "O212": [0.74, -0.42, 3.85], "O254": [3.85, 1.37, -0.18], "O120": [1.0, -3.05, -2.93], "Hf43": [-2.99, -2.59, -1.82], "Hf46": [3.05, 3.1, -1.44], "Al155": [-2.66, -3.89, 1.73], "Hf48": [-1.81, 5.04, -1.37], "Al153": [3.02, 3.45, 4.85], "O96": [-3.34, 4.61, -3.22], "O255": [1.82, 2.55, 6.43]}, "top, those over 0.1 Å from the start": {"H287": [0.0, 0.0, 0.0], "H286": [0.22, -0.67, 0.4], "O149": [-1.86, 0.98, -0.25], "Hf47": [0.76, -1.54, -1.52], "Al180": [-1.65, -1.51, 0.56], "O283": [0.91, 1.5, 1.7], "O211": [-1.62, -0.49, 1.98], "O137": [-1.18, -2.11, -1.03], "Al157": [-0.51, 2.59, 1.3], "Al161": [-2.77, 0.97, 1.47], "O237": [-3.08, 1.38], "Al179": [-0.91, -0.88, 3.57], "Al155": [-2.66, -4.02, 1.78], "Hf48": [-1.71, 5.1, -1.31], "O96": [-3.63, 4.46, -3.5]}, "end, those over 0.1 Å from the start": {"H287": [0.35, 0.23, -0.52], "H286": [0.25, -1.34, 0.59], "O149": [-1.89, 0.78, -0.28], "Hf47": [0.73, -1.49, -1.38], "Al180": [-1.52, -1.37, 0.5], "O227": [1.49, 2.02, -0.82], "O130": [-0.37, -0.19, -2.58], "O283": [0.9, 1.55, 1.69], "O261": [2.49, -0.79, -0.23], "O211": [-1.67, -0.45, 2.0], "O137": [-2.15, -1.09], "Hf42": [-0.43, 1.68, -1.67], "Al157": [-0.51, 2.65, 1.32], "Al161": [-2.78, 0.97, 1.48], "O274": [1.26, -3.26, -0.37], "Al192": [0.59, -3.18], "Al172": [3.09, -1.56, 1.35], "O228": [1.84, -2.34, 2.3], "O217": [3.09, 0.12, 2.04], "Al179": [-0.9, -0.83, 3.55], "O212": [0.82, -0.34, 3.87], "Hf43": [-3.0, -2.7, -1.85], "Hf48": [-1.65, 5.03, -1.28], "Al153": [3.13, 3.59, 4.73], "O96": [-3.81, 4.3, -3.56], "O255": [1.74, 2.51, 6.59]}}, "other_routes_in_r²SCAN": ["It came to the given one's energies again.", "Its top lies 0.02 eV over the given one's."], "run_times": ["r²SCAN relaxation in our DFT code (285 atoms): 126 s on 16 vCPUs (AMD EPYC).", "r²SCAN single point with a search for lower states in our DFT code, 5 runs (284 to 286 atoms): 285 to 3,592 s each on 16 vCPUs (AMD EPYC, Intel Xeon).", "sketches of the reaction's routes from a model of springs: 5 s on 2 vCPUs (AMD EPYC).", "searches for saddles and their ends with a learned potential, and not DFT (286 atoms): 17 s on one shared H100.", "search of the reaction's routes with the learned potential PET-MAD (286 atoms): 1,362 s on 16 vCPUs (AMD EPYC).", "r²SCAN single point in our DFT code, 3 runs (286 atoms): 67 to 128 s each on 16 vCPUs (AMD EPYC, Intel Xeon).", "r²SCAN relaxation of a reaction's end in our DFT code, 7 runs (284 to 286 atoms): 192 to 947 s each on 16 vCPUs (AMD EPYC, AMD EPYC 9755, Intel Xeon, Intel Xeon 6975P-C, Intel Xeon Platinum 8488C).", "r²SCAN elastic band in our DFT code, 3 runs (286 atoms): 1,383 to 1,837 s each on 32 vCPUs (AMD EPYC, Intel Xeon).", "HSE06 single point with a search for lower states in our DFT code, 5 runs (284 to 286 atoms): 59 to 86 s each on one H100.", "HISS single point with a search for lower states in our DFT code, 5 runs (284 to 286 atoms): 76 to 131 s each on one H100.", "RPBE single point with a search for lower states in our DFT code, 5 runs (284 to 286 atoms): 180 to 800 s each on 16 vCPUs (Intel Xeon, Intel Xeon 6975P-C).", "r²SCAN+rVV10 single point with a search for lower states in our DFT code, 5 runs (284 to 286 atoms): 216 to 2,728 s each on 16 vCPUs (AMD EPYC, Intel Xeon).", "r²SCAN displacements of hydrogen in our DFT code, 3 runs (286 atoms): 549 to 1,172 s each on 16 vCPUs (AMD EPYC, Intel Xeon)."]}